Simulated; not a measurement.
{"formula": "BiSnO2F", "space_group": "P2_1/m", "property": "phonon spectrum", "method": {"name": "harmonic phonons by finite displacements in r²SCAN", "program": "The DFT code for the forces and phonopy 4.13 for the interpolation, with our own scripts for the force constants and sums", "known_error": "In our tests of r²SCAN on insulators without moments, the highest optical frequency at Γ, without any longitudinal shift, was typically 1.3% from the measured one (91 crystals) and the entropy at 298 K 1.2% (62), with nine in ten within about 6 and 4%, but one soft polar mode was 30% too low."}, "notes": ["The force constants are from frozen waves at 8 distinct wavevectors, on a superlattice that is at least 7 Å across.", "The LO–TO splitting is from Born charges and ε∞ found by perturbation theory with r²SCAN.", "The optical frequencies at Γ are without the shift of the longitudinal modes.", "The sums over the modes are given whether or not the crystal survives to each temperature, and leave out anharmonicity and thermal expansion.", "An instability between the calculated wavevectors could be missed, as could a weak one to a uniform strain.", "The Debye temperature is that of a Debye spectrum with the same mean frequency, and can lie far from the usual one, which rests on the sound waves.", "The dispersion's lines are in the reciprocal axes of the conventional cell, and run from Γ up to the wave that doubles the primitive cell. A point with * is interpolated, which is least sure for the lowest branches, and can make a real mode imaginary. At ζ = 0 the longitudinal modes have their shift for that direction. On a superlattice under 10 Å across, a low mode with * can be off by half or more, as one was in our test of HfVGe. Here the interpolation may well make the lowest modes too soft.", "Wavevectors q are in the reciprocal axes of the conventional cell.", "The vibrations are calculated without spin–orbit coupling, which can shift them with such heavy atoms.", "The remaining notes are on the crystal's structure and ground state.", "With spin–orbit coupling a gap in r²SCAN is usually too narrow, so it needn't be nearer the real one than the gap without."], "caution": "Some of these results are doubtful; see the notes after them.", "values": {"has_imaginary_modes": false, "highest_frequency_cm-1": 553, "optical_frequencies_at_gamma_cm-1": [69, 70, 71, 96, 102, 104, 119, 140, 143, 173, 185, 197, 201, 288, 291, 292, 304, 336, 395, 401, 402, 423, 457, 463, 481, 500, 512], "highest_longitudinal_frequency_at_gamma_cm-1": 553, "frequencies_at_zone_boundary_cm-1": {"q = (1/2, 0, 1/2)": [22, 33, 55, 70, 70, 72, 74, 102, 102, 128, 150, 188, 191, 193, 197, 227, 243, 277, 284, 308, 344, 403, 405, 407, 425, 461, 470, 487, 508, 550], "q = (1/2, 0, 0)": [25, 50, 56, 60, 72, 75, 78, 94, 101, 126, 145, 187, 190, 195, 209, 210, 237, 282, 310, 314, 374, 376, 424, 429, 431, 444, 457, 469, 521, 539], "q = (0, 0, 1/2)": [28, 44, 45, 55, 60, 77, 91, 101, 120, 128, 141, 143, 167, 182, 195, 241, 288, 304, 311, 334, 360, 361, 431, 432, 456, 459, 472, 472, 497, 538], "q = (0, 1/2, 0)": [41, 41, 82, 82, 101, 101, 119, 119, 128, 128, 173, 173, 176, 176, 214, 214, 232, 232, 268, 268, 285, 285, 414, 414, 434, 434, 461, 461, 540, 540], "q = (1/2, 1/2, 1/2)": [43, 43, 81, 81, 100, 100, 107, 107, 155, 155, 173, 173, 180, 180, 212, 212, 220, 220, 256, 256, 299, 299, 408, 408, 429, 429, 461, 461, 539, 539], "q = (1/2, 1/2, 0)": [44, 44, 84, 84, 96, 96, 112, 112, 146, 146, 176, 176, 182, 182, 206, 206, 247, 247, 269, 269, 320, 320, 349, 349, 399, 399, 512, 512, 527, 527], "q = (0, 1/2, 1/2)": [47, 47, 82, 82, 96, 96, 114, 114, 131, 131, 172, 172, 178, 178, 220, 220, 231, 231, 282, 282, 323, 323, 351, 351, 407, 407, 510, 510, 528, 528]}, "dispersion_cm-1": {"(ζ, 0, 0)": {"ζ = 0": [0, 0, 0, 70, 70, 71, 96, 102, 104, 126, 140, 143, 182, 185, 201, 205, 291, 292, 304, 317, 336, 401, 402, 423, 432, 457, 463, 500, 501, 553], "ζ = 1/4*": [25, 37, 44, 55, 66, 75, 87, 101, 101, 132, 144, 160, 182, 195, 198, 211, 261, 292, 309, 322, 348, 380, 423, 424, 430, 460, 464, 490, 502, 544], "ζ = 1/2": [25, 50, 56, 60, 72, 75, 78, 94, 101, 126, 145, 187, 190, 195, 209, 210, 237, 282, 310, 314, 374, 376, 424, 429, 431, 444, 457, 469, 521, 539]}, "(0, ζ, 0)": {"ζ = 0": [0, 0, 0, 69, 71, 73, 96, 102, 104, 119, 143, 173, 185, 197, 201, 217, 288, 291, 304, 336, 395, 400, 402, 423, 457, 463, 463, 481, 500, 512], "ζ = 1/4*": [22, 48, 67, 69, 85, 98, 99, 118, 139, 141, 151, 164, 177, 190, 206, 213, 265, 274, 285, 309, 318, 351, 380, 410, 447, 462, 471, 475, 518, 533], "ζ = 1/2": [41, 41, 82, 82, 101, 101, 119, 119, 128, 128, 173, 173, 176, 176, 214, 214, 232, 232, 268, 268, 285, 285, 414, 414, 434, 434, 461, 461, 540, 540]}, "(0, 0, ζ)": {"ζ = 0": [0, 0, 0, 70, 71, 71, 96, 102, 104, 124, 140, 143, 173, 185, 201, 234, 291, 292, 304, 336, 363, 401, 402, 423, 457, 463, 468, 481, 500, 537], "ζ = 1/4*": [15, 30, 35, 59, 65, 75, 96, 101, 110, 127, 140, 143, 170, 184, 198, 238, 289, 301, 304, 335, 362, 376, 423, 427, 456, 461, 469, 478, 498, 537], "ζ = 1/2": [28, 44, 45, 55, 60, 77, 91, 101, 120, 128, 141, 143, 167, 182, 195, 241, 288, 304, 311, 334, 360, 361, 431, 432, 456, 459, 472, 472, 497, 538]}}, "density_of_states": {"bin_width_cm-1": 40, "percent_of_modes": [3, 11, 13, 9, 13, 6, 6, 7, 4, 5, 7, 6, 6, 5]}, "mean_frequency_cm-1": 248, "mean_frequency_by_element_cm-1": {"Bi": 101, "Sn": 136, "O": 387, "F": 228}, "debye_temperature_of_the_mean_frequency_K": 475, "widest_gap_cm-1": 0, "zero_point_energy_meV_per_atom": 46.1, "vibrational_free_energy_meV_per_atom": {"50 K": 45, "100 K": 42, "200 K": 26, "298 K": 1, "600 K": -116, "1000 K": -329}, "vibrational_entropy_J_per_K_mol_atoms": {"50 K": 3.8, "100 K": 9.9, "200 K": 20.5, "298 K": 28.6, "600 K": 44.7, "1000 K": 57.1}, "isochoric_heat_capacity_J_per_K_mol_atoms": {"50 K": 6.0, "100 K": 11.9, "200 K": 18.7, "298 K": 21.5, "600 K": 24.0, "1000 K": 24.6}, "isochoric_specific_heat_at_298_K_J_per_g_K": 0.284, "mean_on_site_force_constant_N_per_m": {"Bi": 183, "Sn": 171, "O": 153, "F": 67}, "rms_displacement_along_one_axis_at_298_K_Å": null, "rms_displacement_along_one_axis_at_0_K_Å": null, "rms_displacement_by_axis_at_298_K_Å": null}, "structure": {"cell": {"a": 5.821, "b": 3.78, "c": 10.124, "beta": 130.1}, "sites": [["Bi", "2e", 0.1598, 0.25, 0.3802], ["Sn", "2e", 0.6696, 0.25, 0.8677], ["O", "2e", 0.1197, 0.25, 0.1202], ["O", "2e", 0.6187, 0.25, 0.6297], ["F", "2e", 0.81, 0.25, 0.4586]], "relaxed_in": "r²SCAN", "starting_structure": "a calculated one from the Alexandria database"}, "ground_state": {"method": "r²SCAN", "program": "dft", "energy_above_hull_meV_per_atom": 152, "magnetic_order": "none"}, "notes_on_the_results": {"notes": ["No mode is imaginary at the wavevectors that were calculated. Between them the interpolation dips to 11i cm⁻¹ in a few modes, which is probably its own error. Calculated directly at q = (0, 1/8, 0), where it gave 11i, the lowest mode is 22 cm⁻¹.", "The zone's boundary is listed only where a wave doubles the cell. The softest mode there has 58% of its kinetic energy on Bi and 31% on Sn.", "The spectrum has no gap wider than 6 cm⁻¹.", "The displacements are unsettled and may be far off, and the sums at 50 to 200 K are less sure than the rest, since they rest on the longest waves, which the interpolation makes too soft.", "The remaining notes are on the crystal's structure and ground state.", "The crystal's relaxation moved far from the starting structure.", "Without spin–orbit coupling, a wide gap in r²SCAN of an oxide of Bi is typically within about 10% of the measured edge of absorption."]}, "run_times": {"this_property": ["r²SCAN single point, 22 runs (10 atoms): from 19 s (168 k-points) to 42 s (128 k-points) on 4 vCPUs (Intel Xeon), summing to 12 min.", "r²SCAN single point, 70 runs: from 7 s (20 atoms, 64 k-points) to 4.6 min (80 atoms, 21 k-points) on 16 vCPUs, summing to 43 min.", "r²SCAN DFPT permittivity and Born charges with their ground state (10 atoms, 105 k-points, further k-points of its own for the field's response): 14 s on 16 vCPUs (Intel Xeon).", "phonopy, phonon spectrum and thermal properties from given force constants (10 atoms): 3 s on 4 vCPUs (AMD EPYC).", "phonopy, phonon density of states from given force constants (10 atoms): 3 s on 4 vCPUs (Intel Xeon).", "phonopy, phonon dispersion from given force constants (10 atoms): 2 s on 4 vCPUs (Intel Xeon).", "Together these used 12 vCPU-hours."]}}